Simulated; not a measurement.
{"material": "amorphous SiO₂/largely crystalline HfO₂ with an oxide layer of 75% La and 25% Sn", "family": "dipole layers between amorphous silica and largely crystalline hafnia", "design": {"dopant": "Sn", "codopant": "La", "share": 75}, "added_cations_1e14_per_cm2": {"La": 5.44, "Sn": 1.81}, "method": "Learned potentials made this structure. NEP89 quenched the two films, and PET-MAD relaxed them, and then, with every mass set to 25 u, melted the middle of the stack at 5000 K, held it at 3200 K for 4.5 ps, cooled it to 1400 K in 9 ps and then to 100 K, and relaxed it. r²SCAN at 500 eV (PAW, Γ point, dipole correction) then relaxed it for up to 12 steps, towards 0.12 eV/Å. Atoms tagged 0 stayed where the potentials put them, and those tagged 2 moved as one body. The undoped stacks' and crystalline oxides' values were calculated beforehand in the DFT code, with the same PAW files. A threshold shift is the vacuum step of a blank, which is the same stack with a layer of HfO₂, less this stack's.", "check_against_measurements": "This method missed its check: for six elements, differences between mean shifts were 0.32 V off, where 0.25 was allowed and predicting no change gives 0.44. That supports a large change's direction, and not its size. The other quantities are unchecked. No measured shift was compared for Sn.", "limits": "There is no silicon channel, gate metal or fixed charge, and the layer was put at the interface by hand. The potentials have no explicit long-range electrostatics. PET-MAD's energies favour large dipoles more than r²SCAN's do, so it probably exaggerates differences between layers. The slab's free faces can set its gap. The melt's height is fixed by an assumed volume for each oxide, which the added thickness mostly repeats.", "note": "This is one small glass. Its step scatters from glass to glass by 0.6 to 1.2 V, depending on the layer, so only the mean of many is a prediction. A state's shares are as the DFT code divides it among the atoms, and another division would give other shares.", "zero_of_the_shifts": "The blank only adds HfO₂ to HfO₂, which should shift nothing, yet its vacuum step lies 0.26 ± 0.05 V from that of the stack with no layer, for an unknown cause. So the zero of these shifts is unsure by about that much, and those from the blank were mostly more negative than the measured ones.", "threshold_shift_of_all_cells_V": {"mean": -0.511, "standard_error": 0.065, "cells": 123, "mean_from_the_stack_with_no_layer": -0.237}, "r2SCAN": {"vacuum_step_hafnia_less_silica_eV": -0.758, "slab_gap_eV": 3.514, "highest_filled_state_shares": {"Si": 0.0, "O": 0.94, "Hf": 0.06, "La": 0.01, "Sn": 0.0}, "lowest_empty_state_shares": {"Si": 0.06, "O": 0.55, "Hf": 0.01, "La": 0.09, "Sn": 0.3}, "threshold_shift_V": -1.074, "largest_force_left_eV_per_angstrom": 0.108, "dopants": {"La": {"effective_coordination_number": 5.22, "oxygen_bond_angstrom": 2.416, "share_of_its_oxygens_on_Si": 0.52, "share_of_its_oxygens_on_Hf": 0.48}, "Sn": {"effective_coordination_number": 4.87, "oxygen_bond_angstrom": 2.052, "share_of_its_oxygens_on_Si": 0.6, "share_of_its_oxygens_on_Hf": 0.2}}, "Si_O_Si_bridges": 40, "oxygens_on_one_Si": 16, "O_O_bonds": 0}, "structure_from_the_learned_potentials": {"cell_angstrom": [10.5, 10.5, 30.0], "elements": "Si O O O O Si O Si O O O O O O O O Si O O O O Si Si O Si Si Si Si O O O O O O O O O Si O O O Si Si O O O Si O Si Si Si Si O O Si O O O O O O O Si Si O O Si Si O Si O O Hf O O O Hf O O Hf O Hf Hf Hf O O O Hf Hf Hf O O O O O O O O O O O Hf O Hf Hf O O O Hf Hf O Hf O Hf O O O O O Hf Hf O O O O O Hf O O O O Hf Hf O Hf O O O O O O O Hf Hf O O O O O La O O La La Sn La La O O Sn O O O O La", "tags": "111110011001101000000000011101110111111111001001100110110110101100000001212111111121211212121212122122221121111111212222212221112212211122221222111111111111111111111", "positions_angstrom": [[2.729, 0.06, 11.402], [6.498, 7.404, 11.67], [10.408, 4.922, 14.1], [2.91, 9.394, 12.519], [8.788, 9.616, 10.728], [8.188, 0.898, 7.119], [1.486, 5.811, 5.47], [7.248, 2.096, 13.029], [3.549, 4.037, 11.88], [5.612, 6.841, 7.466], [10.018, 4.666, 8.729], [1.702, 5.751, 12.456], [0.486, 3.473, 11.896], [2.063, 1.444, 8.09], [9.343, 5.688, 12.034], [3.98, 1.221, 6.141], [5.26, 0.381, 6.712], [0.76, 6.857, 7.785], [5.217, 0.581, 8.313], [10.128, 4.132, 6.223], [8.543, 2.496, 7.446], [6.962, 6.324, 8.265], [1.515, 7.2, 6.379], [6.756, 0.891, 6.307], [4.861, 9.972, 9.421], [2.812, 5.396, 11.283], [9.289, 0.709, 11.077], [2.099, 7.939, 16.047], [9.312, 0.175, 6.145], [5.668, 2.467, 12.788], [2.461, 6.531, 16.794], [4.097, 6.352, 10.979], [3.102, 7.544, 6.593], [1.676, 10.28, 10.194], [4.418, 4.187, 14.468], [7.42, 0.993, 14.241], [6.286, 9.462, 10.052], [9.242, 4.108, 16.854], [4.159, 0.171, 10.664], [10.139, 1.305, 9.78], [6.384, 5.667, 9.662], [0.941, 2.09, 12.65], [1.259, 4.335, 6.183], [4.125, 8.691, 8.728], [1.798, 5.491, 9.992], [7.865, 5.227, 7.4], [2.407, 1.551, 6.46], [1.016, 0.792, 18.614], [3.637, 9.434, 14.008], [0.943, 5.465, 8.606], [9.067, 4.085, 7.478], [7.762, 9.187, 9.441], [1.155, 2.388, 14.199], [0.387, 9.993, 8.009], [0.226, 4.988, 12.483], [3.079, 0.184, 14.795], [1.448, 0.438, 5.764], [7.869, 1.345, 11.651], [6.932, 2.294, 17.222], [7.754, 7.709, 8.698], [10.301, 0.896, 12.346], [8.077, 10.421, 8.464], [5.74, 6.122, 11.116], [4.836, 3.888, 12.928], [0.643, 8.482, 5.826], [5.111, 9.277, 6.388], [0.287, 9.986, 6.386], [4.492, 8.036, 7.271], [2.027, 2.975, 5.726], [0.948, 0.635, 9.01], [1.867, 4.512, 7.686], [5.922, 4.998, 12.319], [8.44, 9.675, 22.992], [7.1, 9.759, 17.013], [4.559, 9.668, 24.478], [6.022, 2.75, 20.823], [10.184, 0.891, 20.34], [8.751, 7.881, 18.745], [6.369, 0.614, 19.56], [2.252, 6.192, 18.95], [5.903, 6.163, 20.684], [4.643, 7.782, 20.509], [0.605, 0.913, 24.088], [2.19, 9.583, 19.1], [7.325, 0.926, 22.708], [8.696, 6.128, 20.713], [2.262, 2.732, 16.855], [5.856, 0.921, 24.102], [7.236, 6.374, 19.227], [3.197, 6.159, 22.997], [3.651, 9.649, 20.864], [1.75, 9.661, 24.516], [1.405, 4.362, 18.896], [4.559, 6.162, 24.479], [3.352, 6.176, 20.829], [1.752, 6.158, 24.516], [8.774, 2.676, 20.813], [7.004, 6.174, 24.53], [1.754, 2.659, 24.515], [4.483, 2.851, 18.757], [4.609, 4.418, 22.514], [0.607, 7.911, 24.093], [4.605, 0.916, 22.516], [0.606, 4.411, 24.092], [2.345, 2.486, 18.832], [3.59, 8.001, 18.83], [4.562, 2.67, 24.471], [6.582, 4.44, 18.99], [7.38, 2.532, 19.303], [10.129, 7.818, 20.363], [0.718, 6.106, 20.54], [4.657, 1.188, 20.389], [9.022, 4.035, 18.535], [10.259, 4.316, 20.291], [9.852, 0.925, 22.505], [3.351, 2.757, 20.875], [9.856, 7.92, 22.509], [4.609, 7.91, 22.52], [9.809, 9.674, 24.463], [5.856, 4.421, 24.104], [8.442, 6.174, 22.997], [3.478, 0.632, 18.843], [7.327, 7.922, 22.712], [7.005, 2.672, 24.524], [7.002, 9.672, 24.521], [0.954, 7.86, 18.775], [4.803, 4.359, 20.278], [6.453, 6.623, 17.3], [2.078, 0.911, 22.7], [9.811, 6.169, 24.47], [8.7, 9.623, 20.809], [8.44, 2.675, 22.993], [3.195, 9.662, 22.999], [8.813, 0.938, 18.795], [7.677, 9.729, 19.01], [10.373, 5.252, 16.691], [9.854, 4.423, 22.508], [2.083, 7.909, 22.707], [7.327, 4.428, 22.713], [2.079, 4.41, 22.702], [0.786, 2.56, 20.444], [9.813, 2.671, 24.465], [5.858, 7.918, 24.106], [3.195, 2.662, 22.994], [4.05, 5.285, 18.546], [7.992, 7.166, 14.333], [7.975, 4.703, 15.927], [6.224, 8.316, 19.358], [9.584, 2.578, 16.342], [1.781, 4.48, 15.428], [0.761, 9.631, 20.599], [9.505, 10.167, 15.927], [5.132, 8.39, 16.898], [9.22, 7.709, 16.312], [8.121, 1.054, 16.191], [7.192, 8.99, 12.96], [1.188, 0.772, 15.953], [0.678, 7.975, 15.349], [3.301, 8.051, 14.913], [8.38, 5.273, 13.869], [2.34, 9.256, 16.998], [2.31, 1.487, 12.017], [8.077, 3.408, 13.376], [5.259, 9.284, 14.011], [5.45, 4.191, 16.851]]}, "structure_after_r2SCAN": {"cell_angstrom": [10.5, 10.5, 30.0], "elements": "Si O O O O Si O Si O O O O O O O O Si O O O O Si Si O Si Si Si Si O O O O O O O O O Si O O O Si Si O O O Si O Si Si Si Si O O Si O O O O O O O Si Si O O Si Si O Si O O Hf O O O Hf O O Hf O Hf Hf Hf O O O Hf Hf Hf O O O O O O O O O O O Hf O Hf Hf O O O Hf Hf O Hf O Hf O O O O O Hf Hf O O O O O Hf O O O O Hf Hf O Hf O O O O O O O Hf Hf O O O O O La O O La La Sn La La O O Sn O O O O La", "tags": "111110011001101000000000011101110111111111001001100110110110101100000001212111111121211212121212122122221121111111212222212221112212211122221222111111111111111111111", "positions_angstrom": [[2.708, 0.056, 11.328], [6.536, 7.408, 11.59], [10.241, 4.833, 13.878], [2.886, 9.343, 12.378], [8.822, 9.567, 10.673], [8.188, 0.898, 7.119], [1.486, 5.811, 5.47], [7.192, 2.046, 12.77], [3.564, 4.018, 11.649], [5.612, 6.841, 7.466], [10.018, 4.666, 8.729], [1.678, 5.664, 12.416], [0.455, 3.469, 11.668], [2.063, 1.444, 8.09], [9.306, 5.681, 11.79], [3.98, 1.221, 6.141], [5.26, 0.381, 6.712], [0.76, 6.857, 7.785], [5.217, 0.581, 8.313], [10.128, 4.132, 6.223], [8.543, 2.496, 7.446], [6.962, 6.324, 8.265], [1.515, 7.2, 6.379], [6.756, 0.891, 6.307], [4.861, 9.972, 9.421], [2.808, 5.42, 11.234], [9.244, 0.687, 10.95], [1.965, 7.807, 15.683], [9.312, 0.175, 6.145], [5.616, 2.443, 12.562], [2.29, 6.413, 16.463], [4.088, 6.405, 10.998], [3.102, 7.544, 6.593], [1.65, 10.228, 10.151], [4.273, 4.098, 14.253], [7.352, 0.947, 13.975], [6.285, 9.463, 10.038], [9.031, 4.012, 16.532], [4.143, 0.214, 10.623], [10.128, 1.324, 9.703], [6.355, 5.653, 9.638], [0.861, 2.102, 12.459], [1.259, 4.335, 6.183], [4.125, 8.691, 8.728], [1.801, 5.565, 9.961], [7.865, 5.227, 7.4], [2.407, 1.551, 6.46], [0.83, 0.68, 18.258], [3.645, 9.373, 13.838], [0.943, 5.465, 8.606], [9.067, 4.085, 7.478], [7.756, 9.175, 9.427], [1.064, 2.388, 14.001], [0.387, 9.993, 8.009], [0.156, 4.966, 12.298], [3.115, 0.126, 14.635], [1.448, 0.438, 5.764], [7.792, 1.297, 11.397], [6.77, 2.106, 16.887], [7.754, 7.709, 8.698], [10.225, 0.899, 12.229], [8.077, 10.421, 8.464], [5.728, 6.151, 11.083], [4.786, 3.845, 12.747], [0.643, 8.482, 5.826], [5.111, 9.277, 6.388], [0.287, 9.986, 6.386], [4.492, 8.036, 7.271], [2.027, 2.975, 5.726], [0.948, 0.635, 9.01], [1.867, 4.512, 7.686], [5.912, 5.013, 12.287], [8.23, 9.511, 22.612], [7.048, 9.582, 16.645], [4.349, 9.504, 24.098], [5.823, 2.568, 20.5], [9.99, 0.75, 19.959], [8.542, 7.698, 18.403], [6.181, 0.433, 19.209], [2.03, 6.029, 18.62], [5.686, 6.005, 20.298], [4.438, 7.625, 20.126], [0.395, 0.75, 23.709], [1.992, 9.43, 18.738], [7.114, 0.762, 22.328], [8.49, 5.96, 20.358], [2.196, 2.638, 16.554], [5.646, 0.757, 23.722], [7.032, 6.183, 18.86], [2.987, 5.995, 22.618], [3.439, 9.483, 20.481], [1.54, 9.497, 24.136], [1.14, 4.208, 18.524], [4.349, 5.999, 24.099], [3.143, 6.03, 20.459], [1.541, 5.995, 24.136], [8.571, 2.493, 20.433], [6.794, 6.011, 24.15], [1.544, 2.496, 24.135], [4.361, 2.615, 18.44], [4.399, 4.255, 22.134], [0.397, 7.748, 23.713], [4.395, 0.752, 22.137], [0.396, 4.248, 23.712], [2.158, 2.36, 18.517], [3.374, 7.821, 18.461], [4.352, 2.507, 24.091], [6.361, 4.258, 18.661], [7.155, 2.364, 18.959], [9.923, 7.662, 20.0], [0.516, 5.958, 20.191], [4.466, 1.01, 20.011], [8.777, 3.929, 18.199], [10.041, 4.169, 19.932], [9.642, 0.762, 22.125], [3.144, 2.599, 20.5], [9.646, 7.756, 22.129], [4.399, 7.747, 22.14], [9.599, 9.511, 24.083], [5.646, 4.257, 23.724], [8.232, 6.011, 22.617], [3.266, 0.475, 18.47], [7.117, 7.759, 22.332], [6.795, 2.508, 24.144], [6.792, 9.509, 24.141], [0.718, 7.702, 18.397], [4.615, 4.183, 19.938], [6.202, 6.408, 16.972], [1.868, 0.747, 22.321], [9.6, 6.006, 24.09], [8.51, 9.474, 20.436], [8.23, 2.512, 22.613], [2.985, 9.498, 22.619], [8.629, 0.766, 18.382], [7.486, 9.555, 18.664], [10.121, 5.213, 16.426], [9.644, 4.259, 22.128], [1.872, 7.746, 22.328], [7.117, 4.264, 22.333], [1.868, 4.247, 22.322], [0.58, 2.417, 20.112], [9.602, 2.507, 24.085], [5.648, 7.755, 23.726], [2.985, 2.499, 22.614], [3.757, 5.004, 18.208], [7.923, 7.066, 14.151], [7.763, 4.518, 15.577], [6.026, 8.162, 18.986], [9.463, 2.495, 16.059], [1.61, 4.412, 15.213], [0.559, 9.48, 20.222], [9.439, 10.07, 15.518], [5.047, 8.242, 16.525], [9.227, 7.587, 16.06], [8.065, 0.923, 15.941], [7.27, 8.979, 12.922], [1.112, 0.69, 15.654], [0.604, 7.771, 14.874], [3.258, 7.962, 14.661], [8.232, 5.193, 13.579], [2.07, 9.116, 16.652], [2.254, 1.488, 11.892], [8.073, 3.339, 13.006], [5.255, 9.182, 13.885], [5.221, 3.947, 16.528]]}, "run_times": ["melt and quench of 2 cells with the learned potential PET-MAD, 64 runs (165 atoms): 2,073 to 5,273 s each on 4 vCPUs (AMD EPYC, Intel Xeon).", "r²SCAN relaxation, 128 runs (165 atoms): 131 to 2,076 s each on 16 vCPUs (AMD EPYC, Intel Xeon).", "HSE06 single point, 4 runs (165 atoms): 405 to 463 s each on 16 vCPUs (AMD EPYC)."]}